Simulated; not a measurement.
{"series": "Crystals of M2(C4H11OSi)2(CH2SiMe3)4 (C4H11OSi is C[Si](C)(C)C[O-]; CH2SiMe3 is C[Si](C)(C)[CH2-])", "what_changes": "the metal M, or the crystal's form", "about": "These values are gathered from the members' own records, and the series may have further members that aren't given here. A pair of members is compared in the methods that have both. The methods disagree on it if two put it in opposite orders, each by more than any stated margin, and it's otherwise too close to tell if one is within that margin. Signs are counted likewise. A percentage is null where the mean size is within the margin. Agreement between methods doesn't show that they're right.", "quantities": [{"quantity": "the static energy of sublimation, in kJ/mol", "methods_and_checks": ["Plane-wave PAW DFT in VASP 6.6.1, at 520 eV, without spin–orbit coupling. rev-vdW-DF2 relaxed the crystal, with its cell and in its starting symmetry unless a mode at Γ proved clearly unstable, and the free molecule. r²SCAN-D4, r²SCAN+rVV10 and, in all but the dearest crystals, PBE0-D4 are single points on those structures. The compound is taken to stay this crystal and to evaporate whole: melting, other crystal forms, the loss of a ligand and decomposition weren't calculated, so a value doesn't show that it can be sublimed. In a check against measurements, rev-vdW-DF2 met our marks for enthalpies and temperatures, but missed our mark for changes between like compounds. They're mostly halides, carbonyls, cyclopentadienyls and β-diketonates, with no amide or alkoxide. Some vibrations, single points and gases' shapes were redone after its first scores. On 69 measured crystals the enthalpy's mean error was 13% in rev-vdW-DF2, 13% in r²SCAN-D4, 19% in r²SCAN+rVV10 and 11% in PBE0-D4, with biases of +8%, +3%, +17% and +3%. Part of that is the measurements', as two of one compound differ by 13% on average, in the 39 that have several. In rev-vdW-DF2 the change between 92 like pairs was off by 14 kJ/mol (81% of its mean size), with the right sign in 40 of the 53 changes of 10 kJ/mol or more. On 29, the kelvins at which a measured pressure is reached were off by 8%, 12%, 8% and 12%, in that order of methods, and the pressures by a mean 1.0, 1.6, 1.0 and 1.7 powers of ten. For the 16 metal-organics, hypothetical packings included, log10 of the calculated pressure over the measured one averaged +1.2, +1.9, +0.1 and +2.4, and 9 M(acac)3's entropies of sublimation were 12 to 20% too high, which r²SCAN+rVV10's high enthalpies offset. Hypothetical packings were off by 24% in 25 enthalpies and 15% in 6 temperatures, in rev-vdW-DF2. The worst temperature, ZrBr4's, was off by -44%."], "members": [{"member": "Al2(C4H11OSi)2(CH2SiMe3)4 in P-1, hypothetical, packed as its analogue in COD 2001513", "note": "Free Al2(C4H11OSi)2(CH2SiMe3)4 has 1 mode under 15 cm⁻¹ in size. Unless it's only a group's turning, such a mode swings too far in the harmonic model, and each may overstate the pressure two to four times.", "rev-vdW-DF2": 170.3, "r²SCAN-D4": 143.8, "r²SCAN+rVV10": 163.0, "PBE0-D4": 146.2}, {"member": "Ga2(C4H11OSi)2(CH2SiMe3)4 in P-1, COD 2001513", "rev-vdW-DF2": 169.4, "r²SCAN-D4": 146.0, "r²SCAN+rVV10": 163.1, "PBE0-D4": 148.9}, {"member": "In2(C4H11OSi)2(CH2SiMe3)4 in P-1, hypothetical, packed as its analogue in COD 2001513", "note": "Free In2(C4H11OSi)2(CH2SiMe3)4 has 1 mode under 15 cm⁻¹ in size. Unless it's only a group's turning, such a mode swings too far in the harmonic model, and each may overstate the pressure two to four times.", "rev-vdW-DF2": 170.9, "r²SCAN-D4": 143.6, "r²SCAN+rVV10": 163.2, "PBE0-D4": 148.0}], "agreement": {"margin": 2.0, "all methods": {"on_each_member's_sign": {"agree": 3, "disagree": 0}, "on_each_pair's_order": {"agree": 0, "disagree": 0, "too_close_to_tell": 3}}, "r²SCAN-D4 against rev-vdW-DF2": {"on_each_member's_sign": {"agree": 3, "disagree": 0}, "on_each_pair's_order": {"agree": 0, "disagree": 0, "too_close_to_tell": 3}, "mean_difference": -25.7, "mean_absolute_difference_as_percent_of_the_mean_size": 15.1, "mean_absolute_difference_in_changes_between_members_as_percent_of_their_mean_size": null}, "r²SCAN+rVV10 against rev-vdW-DF2": {"on_each_member's_sign": {"agree": 3, "disagree": 0}, "on_each_pair's_order": {"agree": 0, "disagree": 0, "too_close_to_tell": 3}, "mean_difference": -7.1, "mean_absolute_difference_as_percent_of_the_mean_size": 4.2, "mean_absolute_difference_in_changes_between_members_as_percent_of_their_mean_size": null}, "PBE0-D4 against rev-vdW-DF2": {"on_each_member's_sign": {"agree": 3, "disagree": 0}, "on_each_pair's_order": {"agree": 0, "disagree": 0, "too_close_to_tell": 3}, "mean_difference": -22.5, "mean_absolute_difference_as_percent_of_the_mean_size": 13.2, "mean_absolute_difference_in_changes_between_members_as_percent_of_their_mean_size": null}}}, {"quantity": "the temperature at which the crystal's vapour pressure is 133 Pa, in K", "methods_and_checks": ["Plane-wave PAW DFT in VASP 6.6.1, at 520 eV, without spin–orbit coupling. rev-vdW-DF2 relaxed the crystal, with its cell and in its starting symmetry unless a mode at Γ proved clearly unstable, and the free molecule. r²SCAN-D4, r²SCAN+rVV10 and, in all but the dearest crystals, PBE0-D4 are single points on those structures. The compound is taken to stay this crystal and to evaporate whole: melting, other crystal forms, the loss of a ligand and decomposition weren't calculated, so a value doesn't show that it can be sublimed. Every method shares rev-vdW-DF2's harmonic vibrations. The crystal has no thermal expansion or disorder, which overstates the entropy of sublimation and the pressure. The gas is ideal, with one conformer and any mirror image. Above its melting point the real pressure is the liquid's, which is lower. In a check against measurements, rev-vdW-DF2 met our marks for enthalpies and temperatures, but missed our mark for changes between like compounds. They're mostly halides, carbonyls, cyclopentadienyls and β-diketonates, with no amide or alkoxide. Some vibrations, single points and gases' shapes were redone after its first scores. On 69 measured crystals the enthalpy's mean error was 13% in rev-vdW-DF2, 13% in r²SCAN-D4, 19% in r²SCAN+rVV10 and 11% in PBE0-D4, with biases of +8%, +3%, +17% and +3%. Part of that is the measurements', as two of one compound differ by 13% on average, in the 39 that have several. In rev-vdW-DF2 the change between 92 like pairs was off by 14 kJ/mol (81% of its mean size), with the right sign in 40 of the 53 changes of 10 kJ/mol or more. On 29, the kelvins at which a measured pressure is reached were off by 8%, 12%, 8% and 12%, in that order of methods, and the pressures by a mean 1.0, 1.6, 1.0 and 1.7 powers of ten. For the 16 metal-organics, hypothetical packings included, log10 of the calculated pressure over the measured one averaged +1.2, +1.9, +0.1 and +2.4, and 9 M(acac)3's entropies of sublimation were 12 to 20% too high, which r²SCAN+rVV10's high enthalpies offset. Hypothetical packings were off by 24% in 25 enthalpies and 15% in 6 temperatures, in rev-vdW-DF2. The worst temperature, ZrBr4's, was off by -44%."], "members": [{"member": "Al2(C4H11OSi)2(CH2SiMe3)4 in P-1, hypothetical, packed as its analogue in COD 2001513", "note": "Free Al2(C4H11OSi)2(CH2SiMe3)4 has 1 mode under 15 cm⁻¹ in size. Unless it's only a group's turning, such a mode swings too far in the harmonic model, and each may overstate the pressure two to four times.", "rev-vdW-DF2": 476.0, "r²SCAN-D4": 399.0, "r²SCAN+rVV10": 455.0, "PBE0-D4": 406.0}, {"member": "Ga2(C4H11OSi)2(CH2SiMe3)4 in P-1, COD 2001513", "rev-vdW-DF2": 464.0, "r²SCAN-D4": 398.0, "r²SCAN+rVV10": 447.0, "PBE0-D4": 406.0}, {"member": "In2(C4H11OSi)2(CH2SiMe3)4 in P-1, hypothetical, packed as its analogue in COD 2001513", "note": "Free In2(C4H11OSi)2(CH2SiMe3)4 has 1 mode under 15 cm⁻¹ in size. Unless it's only a group's turning, such a mode swings too far in the harmonic model, and each may overstate the pressure two to four times.", "rev-vdW-DF2": 459.0, "r²SCAN-D4": 383.0, "r²SCAN+rVV10": 437.0, "PBE0-D4": 395.0}], "agreement": {"margin": 5.0, "all methods": {"on_each_member's_sign": {"agree": 3, "disagree": 0}, "on_each_pair's_order": {"agree": 1, "disagree": 0, "too_close_to_tell": 2}}, "r²SCAN-D4 against rev-vdW-DF2": {"on_each_member's_sign": {"agree": 3, "disagree": 0}, "on_each_pair's_order": {"agree": 1, "disagree": 0, "too_close_to_tell": 2}, "mean_difference": -73.0, "mean_absolute_difference_as_percent_of_the_mean_size": 15.7, "mean_absolute_difference_in_changes_between_members_as_percent_of_their_mean_size": 64.7}, "r²SCAN+rVV10 against rev-vdW-DF2": {"on_each_member's_sign": {"agree": 3, "disagree": 0}, "on_each_pair's_order": {"agree": 2, "disagree": 0, "too_close_to_tell": 1}, "mean_difference": -20.0, "mean_absolute_difference_as_percent_of_the_mean_size": 4.3, "mean_absolute_difference_in_changes_between_members_as_percent_of_their_mean_size": 29.4}, "PBE0-D4 against rev-vdW-DF2": {"on_each_member's_sign": {"agree": 3, "disagree": 0}, "on_each_pair's_order": {"agree": 1, "disagree": 0, "too_close_to_tell": 2}, "mean_difference": -64.0, "mean_absolute_difference_as_percent_of_the_mean_size": 13.7, "mean_absolute_difference_in_changes_between_members_as_percent_of_their_mean_size": 70.6}}}]}